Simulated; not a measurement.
{"formula": "MgIrBi", "space_group": "F-43m", "property": "Bader charges", "method": {"name": "r²SCAN, with Bader's analysis of the density", "program": "our DFT code", "known_error": "In our tests on over 100 crystals, our DFT code's and VASP's mean charges of an element differed by 0.01 e in the median, and by about 0.3 e at most, in perchlorates, where our DFT code's match a calculation with all the electrons."}, "notes": ["A Bader charge is not an oxidation state: in a salt it's usually smaller, and in an alloy it also counts how the atoms share the space.", "Our own script averages the atoms' charges, and gives any maximum of the density on a bond between two like atoms of a non-metal or metalloid to those atoms.", "Electrons between the atoms, as in an electride, count as an atom's unless the density has a maximum there.", "The values leave out spin–orbit coupling."], "structure": {"cell": {"a": 6.395}, "sites": [["Mg", "4a", 0, 0, 0], ["Ir", "4c", 0.25, 0.25, 0.25], ["Bi", "4b", 0.5, 0.5, 0.5]], "relaxed_in": "r²SCAN", "starting_structure": "a calculated one from the Alexandria database"}, "values": {"mean_charges_e": {"Mg": 1.59, "Ir": -1.8, "Bi": 0.21}, "mean_basin_volumes_Å3": {"Mg": 6.4, "Ir": 31.4, "Bi": 27.6}}, "ground_state": {"method": "r²SCAN", "program": "our DFT code", "energy_above_hull_meV_per_atom": 79, "magnetic_order": "none"}, "run_times": {"this_property": ["Our DFT code, r²SCAN single point with Bader charges (3 atoms, 15×15×15 k-mesh): 9 s on 4 vCPUs (AMD EPYC)."]}}